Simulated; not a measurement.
{"formula": "HoAlGe", "space_group": "Cmcm", "property": "Bader charges", "method": {"name": "r²SCAN, with Bader's analysis of the density", "program": "our DFT code", "known_error": "In our tests on ten compounds of lanthanides with 4f in the core, our DFT code's charge on the lanthanide was 0.03 to 0.08 e higher than VASP's, and no other element's differed by more."}, "notes": ["A Bader charge is not an oxidation state: in a salt it's usually smaller, and in an alloy it also counts how the atoms share the space.", "Our own script averages the atoms' charges, and gives any maximum of the density on a bond between two like atoms of a non-metal or metalloid to those atoms.", "Electrons between the atoms, as in an electride, count as an atom's unless the density has a maximum there.", "The remaining notes are on the crystal's structure and ground state.", "Ho is calculated as trivalent, with its 4f electrons held in the core, so their moment and levels are left out. Its PAW file is pslibrary's, regenerated with an added f projector that was set by agreement with VASP."], "values": {"mean_charges_e": {"Ho": 1.45, "Al": 0.61, "Ge": -2.06}, "mean_basin_volumes_Å3": {"Ho": 17.0, "Al": 14.9, "Ge": 27.8}}, "structure": {"cell": {"a": 4.021, "b": 10.376, "c": 5.712}, "sites": [["Ho", "4c", 0, 0.3106, 0.25], ["Al", "4a", 0, 0, 0], ["Ge", "4c", 0, 0.6068, 0.25]], "relaxed_in": "r²SCAN", "starting_structure": "a calculated one from the Materials Project"}, "ground_state": {"method": "r²SCAN", "program": "our DFT code", "energy_above_hull_meV_per_atom": 0, "magnetic_order_without_4f_moments": "none"}, "run_times": {"this_property": ["Our DFT code, r²SCAN single point with Bader charges (6 atoms, 768 k-points): 25 s on 4 vCPUs (Intel Xeon)."]}}